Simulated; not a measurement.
{"formula": "Mn2Co2Ni2InAl", "space_group": "P-4m2", "property": "Bader charges", "method": {"name": "r²SCAN, with Bader's analysis of the density", "program": "our DFT code", "known_error": "In our tests on over 100 crystals, our DFT code's and VASP's mean charges of an element differed by 0.01 e in the median, and by about 0.3 e at most, in perchlorates, where our DFT code's match a calculation with all the electrons."}, "notes": ["A Bader charge is not an oxidation state: in a salt it's usually smaller, and in an alloy it also counts how the atoms share the space.", "Our own script averages the atoms' charges, and gives any maximum of the density on a bond between two like atoms of a non-metal or metalloid to those atoms.", "Electrons between the atoms, as in an electride, count as an atom's unless the density has a maximum there.", "The remaining notes are on the crystal's structure and ground state.", "r²SCAN puts the magnetic metals Cr, Fe and Co too low in energy beside many of their compounds, so one that has been made can seem unstable, most of all where that element is among its competing phases.", "r²SCAN can give a metal moments that are too large, or that the real one lacks, and can choose the wrong order."], "values": {"mean_charges_e": {"Mn": 0.53, "Co": -0.67, "Ni": -0.88, "In": 0.25, "Al": 1.79}, "mean_basin_volumes_Å3": {"Mn": 11.2, "Co": 14.2, "Ni": 14.5, "In": 15.3, "Al": 6.2}}, "structure": {"cell": {"a": 4.134, "c": 5.922}, "sites": [["Mn", "1a", 0, 0, 0], ["Mn", "1c", 0.5, 0.5, 0.5], ["Co", "2g", 0, 0.5, 0.2657], ["Ni", "2g", 0, 0.5, 0.7335], ["In", "1b", 0.5, 0.5, 0], ["Al", "1d", 0, 0, 0.5]], "relaxed_in": "r²SCAN", "starting_structure": "a calculated one from the Open Quantum Materials Database"}, "ground_state": {"method": "r²SCAN", "program": "our DFT code", "energy_above_hull_meV_per_atom": 42, "magnetic_order": "ferromagnetic"}, "run_times": {"this_property": ["Our DFT code, r²SCAN single point with Bader charges (8 atoms, 864 k-points, spin-polarised): 2.2 min on 4 vCPUs (AMD EPYC)."]}}